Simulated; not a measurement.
{"formula": "Lu2O3", "space_group": "Ia-3", "property": "relaxed structure and ground state", "method": {"name": "BEEF-vdW", "program": "VASP 6.6.1", "in_general": "The crystal is relaxed with density functional theory in VASP, a plane-wave PAW code, using BEEF-vdW, a nonlocal van der Waals functional that was trained on molecules, solids and surfaces, with spin. DFT starts from a learned potential's guess (PET-MAD or PET-OMat) where that lies near the starting structure, and from the starting structure too where the guess goes far. A few collinear magnetic orders are tried wherever a moment survives, and the relaxation keeps the starting symmetry unless such an order lowers it. All this is at 0 K, for perfectly ordered crystals, without zero-point energy, spin–orbit coupling or a Hubbard U. VASP gives the energies, forces and stresses, and our own optimiser moves the atoms and the cell, with the stress corrected for the finite cutoff."}, "structure": {"cell": {"a": 10.5}, "sites": [["Lu", "8a", 0, 0, 0], ["Lu", "24d", 0.2828, 0, 0.25], ["O", "48e", 0.0975, 0.1416, 0.6298]], "relaxed_in": "BEEF-vdW", "starting_structure": "a published one from the Crystallography Open Database, whose coordinates are uncertain", "before_relaxation": {"space_group": "Ia-3", "cell": {"a": 10.396}, "sites": [["Lu", "8a", 0, 0, 0], ["Lu", "24d", 0.28, 0, 0.25], ["O", "48e", 0.105, 0.135, 0.63]]}}, "values": {"volume_Å3_per_atom": 14.47, "density_g_per_cm3": 9.13, "formation_energy_eV_per_atom": -3.568, "band_gap_eV": 3.77, "least_direct_gap_eV": 3.77, "magnetic_order": "none"}, "measured": ["Measured at an unlisted temperature: a = 10.396 Å (Bommer, Zeitschrift für anorganische und allgemeine Chemie 241, 273, 1939; COD 1537844). Cells that old were often given in kX units, and so may be 0.2% too short. The relaxed volume is 3.0% larger. Only the cell is compared, since that entry's coordinates are uncertain."], "notes_on_the_results": {"notes": ["Relaxed Lu₂O₃: space group Ia-3, 40 atoms in the primitive cell, 14.47 Å³ per atom, 9.13 g/cm³", "Neighbours: Lu1 has 6 O at 2.26 Å [LuO₆ octahedron, angles 80 to 100°]. Lu2 has 6 O (2 at 2.22, 2 at 2.25 and 2 at 2.32 Å). O has 4 Lu at 2.22 to 2.32 Å. The shortest Lu–Lu distance is 3.48 Å.", "Formation energy: −3.568 eV per atom, from hcp Lu (space group P6_3/mmc) and O₂ molecules.", "Magnetism: no moments survive from a start with parallel spins.", "Band gap (BEEF-vdW): 3.77 eV, direct, at Γ."]}, "run_times": {"this_calculation": ["The learned potential PET-MAD, first guess at the structure, which DFT may not use (40 atoms): 10 s on 4 vCPUs (Intel Xeon).", "VASP, BEEF-vdW single point, 2 runs (40 atoms): 4.3 min (2×2×2 k-mesh, spin-polarised, light settings) and 9.1 min (32 k-points) on 32 vCPUs (AMD EPYC).", "The learned potential PET-OMat, finite-difference Hessian to precondition DFT's relaxation (40 atoms): 12 s on 4 vCPUs (Intel Xeon).", "VASP, BEEF-vdW relaxation (40 atoms, 2×2×2 k-mesh, 3 steps): 11 min on 32 vCPUs (AMD EPYC).", "VASP, BEEF-vdW single point with band energies (40 atoms, 3×3×3 k-mesh, bands at 27 k-points): 10 min on 32 vCPUs (AMD EPYC).", "Together these used 19 vCPU-hours."]}}